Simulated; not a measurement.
{"formula": "CoSnSe3", "space_group": "P2_1/m", "property": "optical response and colour of a metal", "method": {"name": "r²SCAN+rVV10", "program": "dft", "known_error": "In our tests on 21 metals, its reflectance near 633 nm missed the measured one by 4 percentage points in the median, but by 19 to 28 in copper, TiN and AuAl₂, and in an earlier test by 38 in VN."}, "notes": ["The spectrum is that of independent particles, without local fields or spin–orbit coupling. The free electrons' damping isn't calculated, but taken as 0.1 eV. The transitions between bands are smeared by 0.1 eV, and their lifetimes, which would smooth peaks and dips, are left out.", "A reflectance is a flat surface's at normal incidence, and the colour is that of its mirror reflection in daylight. They and ε are means over polarisations. The film is free-standing and has that mean ε, and the sunlight is AM1.5G. The sphere is far smaller than the wavelength, and a value for a range is a mean over photon energy.", "Local fields would change ε most for light polarised perpendicular to its layers.", "The lowest plasmon is taken as the first energy at which ε₁ rises through zero with an ε₂ under 2, or under 5 if that zero is sharp. The strongest peak of energy loss can lie far higher. Over 8 eV ε₁ often grazes zero, so the plasmon can be many eV wide, and another zero could have counted. Its energy hasn't been tested against measurement."], "structure": {"cell": {"a": 6.55, "b": 3.674, "c": 8.944, "beta": 90.95}, "sites": [["Co", "2e", 0.0785, 0.25, 0.1691], ["Sn", "2e", 0.4196, 0.25, 0.7991], ["Se", "2e", 0.0487, 0.25, 0.6827], ["Se", "2e", 0.3692, 0.25, 0.3407], ["Se", "2e", 0.8004, 0.25, 0.9859]], "relaxed_in": "r²SCAN+rVV10", "starting_structure": "a calculated one from the Alexandria database"}, "values": {"unscreened_plasma_energy_of_free_electrons_eV": 1.78, "least_unscreened_plasma_energy_over_polarisations_eV": 1.1, "polarisation_of_plasmon_and_onset": "in the direction in which the crystal conducts best", "lowest_plasmon_eV": 19.12, "interband_onset_eV": null, "reflectance_percent": {"450 nm": 42, "550 nm": 49, "633 nm": 48, "650 nm": 48}, "permittivity_at_633_nm": {"ε1": 8.5, "ε2": 20}, "interband_ε2": {"0.5 eV": 9.6, "0.75 eV": 8.1, "1 eV": 16, "1.25 eV": 26, "1.5 eV": 19, "2 eV": 20, "3 eV": 12, "5 eV": 7.5}, "colour_CIELAB": {"L*": 75, "a*": -1, "b*": 6, "C*": 6}, "sunlight_absorbed_by_an_opaque_piece_percent": 53, "daylight_through_a_10_nm_film_percent": 27, "width_of_hyperbolic_range_eV": 0.07, "absorption_of_a_small_sphere_in_water_um2_per_um3": {"400 to 700 nm": 15, "700 to 1350 nm": 4.0}, "mean_interband_ε2_from_800_to_2500_nm": 16}, "ground_state": {"method": "r²SCAN+rVV10", "program": "dft", "energy_above_hull_meV_per_atom": 90, "magnetic_order": "none"}, "notes_on_the_results": {"notes": ["The free electrons' plasma energy is 1.78 eV (2.6 along b, 1.3 at 20° from c and 1.1 at 21° from a). The plasmon is given for light polarised in the direction in which the crystal conducts best. That polarisation's ε₁ first rises through zero at 0.49 eV, but with an ε₂ of 11 that is too damped to count as a plasmon. The lowest zero that is sharp, or has little loss, is the plasmon at 19.12 eV.", "Up to 8 eV, the mean ε₂ of the transitions between bands has local peaks of 27 at 1.2 eV and 9.4 at 5.5 eV. For light polarised in the direction in which the crystal conducts best, the ε₂ of the transitions between bands is already over 1 at 0.3 eV, the lowest energy that is looked at, so no onset is given. A clear window, in which it stays under 1 just above the plasmon, is looked for only where the plasmon lies under 5 eV.", "At 633 nm, by axis, ε is 5.7 + 24i along b, 7.5 + 13i at 29° from a and 12 + 23i at 30° from c. Depending on the polarisation, the reflectance runs from 41 to 53%, a contrast of 12 points.", "The absorption of a small sphere of it in water has no strong, clear peak between 0.5 and 5 eV, but rises to 49 μm² per μm³ by 5 eV. The sphere's plasmon needs ε₁ near −3.5 and a small ε₂.", "From 0.3 eV, the lowest energy that is looked at, to 0.37 eV the crystal is hyperbolic: ε₁ is negative for one polarisation and positive for another, and in both larger in size than ε₂. The loss matters least at 0.30 eV, where ε is −38 + 24i along b and 29 + 14i nearly perpendicular to the bc plane. Its upper end is set by the negative ε₁, and just beyond it ε is −15 + 15i along b."]}, "run_times": {"this_property": ["r²SCAN+rVV10 single point with independent-particle optics (10 atoms, 280 k-points, 140-point k-mesh for the optics, 152 bands, k·p interpolation between the k-points): 55 s on 16 vCPUs (Intel Xeon)."]}}